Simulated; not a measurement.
{"formula": "Ba3W2O9", "space_group": "R-3c", "property": "thermal expansion", "method": {"name": "the quasi-harmonic approximation to first order (Grüneisen's relation), by finite displacements in r²SCAN", "program": "The DFT code for the forces and stresses, with our own scripts for the phonons and their sums", "known_error": "In our test of r²SCAN on 31 insulators without moments, mostly simple and all bonded in three dimensions, the mean coefficient near 300 K was typically 9% from the measured one, and nine in ten were within 20%, while the seven whose axes were compared, all uniaxial, were typically 1 × 10⁻⁶/K off along an axis and 4 at worst, which a crystal that expands more may exceed."}, "notes": ["The phonons are frozen waves at one special wavevector, in a supercell of 56 atoms, with the crystal pulled and pushed by up to 0.8%.", "The modes and the stiffness are kept as at 0 K, so above 300 K a real crystal's coefficient usually rises further than these do.", "The listed modes are at the volume of 0 K, and their Grüneisen parameters are for pressure from all sides. A single mode's is less sure than a group's, above all at a low frequency.", "Left out are defects, melting and other changes of phase, and any anharmonicity beyond the modes' shift with strain.", "A mean coefficient is over the directions, and at one temperature unless a range is named. The bulk moduli are Reuss's bound. Those at 0 and 300 K are the static lattice's at those temperatures' volumes, so they have only the softening that comes from swelling. The modes are grouped by frequency, and their Grüneisen parameters are weighted by heat capacity. Those, the thermal pressures and any compliances are at the volume of 0 K with zero-point motion, and the mean coefficient is the thermal pressure over three times the modulus there.", "Wavevectors q are in the reciprocal axes of the conventional cell.", "The values leave out spin–orbit coupling.", "The remaining notes are on the crystal's structure and ground state.", "In a wide-gap oxide of Ti, V, Nb, Ta, Mo or W, the gap in r²SCAN is typically 0 to 15% below the measured edge of absorption, by our tests."], "caution": "Some of these results are doubtful; see the notes after them.", "values": {"mean_linear_expansion_at_300_K_1e-6_per_K": 18.7, "expansion_by_axis_at_300_K_1e-6_per_K": {"a": 14.2, "b": 14.2, "c": 28}, "thermal_pressure_by_axis_at_300_K_MPa_per_K": {"a": 3.9, "b": 3.9, "c": 4.2}, "compliances_at_0_K_per_TPa": {"S11 + S12": 5.0, "S13": -1.3, "S33": 8.92}, "mean_linear_expansion_by_temperature_1e-6_per_K": {"100 K": 14.3, "200 K": 17.5, "300 K": 18.7, "400 K": 19.2, "500 K": 19.5, "700 K": null, "1000 K": null, "1300 K": null}, "mean_linear_expansion_from_300_to_1000_K_1e-6_per_K": null, "fully_quasi_harmonic_expansion_at_300_K_1e-6_per_K": null, "mean_gruneisen_parameter_at_300_K": 1.86, "mean_frequency_by_third_of_the_modes_cm-1": {"lowest": 85, "middle": 257, "highest": 617}, "gruneisen_parameter_by_third_of_the_modes": {"lowest": 3.1, "middle": 1.4, "highest": 0.4}, "part_of_mean_expansion_by_third_of_the_modes_1e-6_per_K": {"lowest": 12.7, "middle": 5.0, "highest": 0.9}, "thermal_pressure_at_300_K_MPa_per_K": 4.1, "zero_point_swelling_percent_of_volume": 0.68, "volume_at_300_K_Å3_per_atom": 15.18, "density_at_300_K_g_per_cm3": 7.22, "static_bulk_modulus_GPa": 76, "bulk_modulus_at_0_K_GPa": 73, "bulk_modulus_at_300_K_GPa": 66, "heat_capacity_at_constant_pressure_at_300_K_J_per_K_mol_atoms": 20.4, "specific_heat_at_300_K_J_per_g_K": 0.309, "calculated_wavevectors": [{"at": "q = (1/2, 0, 1/2)", "modes_as_cm-1_and_gruneisen_parameter": [[44, 4.6], [44, 4.6], [46, 2.2], [46, 2.2], [50, 5.6], [50, 5.6], [65, 2.8], [65, 2.8], [71, 3.1], [71, 3.1], [79, 2.4], [79, 2.4], [84, 3.0], [84, 3.0], [86, 2.3], [86, 2.3], [92, 2.6], [92, 2.6], [95, 2.7], [95, 2.7], [111, 3.2], [111, 3.2], [119, 3.3], [119, 3.3], [123, 2.4], [123, 2.4], [125, 2.9], [125, 2.9], [144, 2.1], [144, 2.1], [148, 3.0], [148, 3.0], [165, 3.1], [165, 3.1], [195, 2.38], [195, 2.38], [213, 0.72], [213, 0.72], [234, 1.22], [234, 1.22], [236, 1.21], [236, 1.21], [242, 1.26], [242, 1.26], [312, 0.49], [312, 0.49], [321, 0.56], [321, 0.56], [329, 0.17], [329, 0.17], [338, 0.64], [338, 0.64], [342, 0.66], [342, 0.66], [386, 0.55], [386, 0.55], [395, 0.57], [395, 0.57], [413, 0.49], [413, 0.49], [481, 0.43], [481, 0.43], [484, 0.45], [484, 0.45], [494, 0.47], [494, 0.47], [495, 0.53], [495, 0.53], [538, 0.45], [538, 0.45], [578, 0.38], [578, 0.38], [737, 0.34], [737, 0.34], [749, 0.34], [749, 0.34], [769, 0.35], [769, 0.35], [801, 0.33], [801, 0.33], [841, 0.31], [841, 0.31], [860, 0.29], [860, 0.29]]}]}, "measured": ["Measured: volume 14.80 Å³/atom (diffraction).", "Measured: volume 14.77 Å³/atom (diffraction)."], "structure": {"cell": {"a": 10.158, "c": 13.996}, "sites": [["Ba", "18e", 0.3291, 0, 0.25], ["W", "12c", 0, 0, 0.145], ["O", "18e", 0.8549, 0, 0.25], ["O", "36f", -0.0014, 0.1604, 0.0897]], "relaxed_in": "r²SCAN", "starting_structure": "a measured one from the Crystallography Open Database"}, "ground_state": {"method": "r²SCAN", "program": "dft", "energy_above_hull_meV_per_atom": 0, "magnetic_order": "none"}, "notes_on_the_results": {"notes": ["As a check, another set that samples the zone more coarsely (one special wavevector, in a supercell of 56 atoms) gives a mean coefficient of 19.0 × 10⁻⁶/K and a mean Grüneisen parameter of 1.89. Along an axis the two sets' coefficients differ by up to 1.8 × 10⁻⁶/K. Both sets were chosen from the lattice alone, since none of the learned potentials could guide the choice.", "By 700 K its length along an axis has changed by over 1.7%, beyond which this first-order theory isn't trusted. At face value, and if the crystal stays solid, its mean coefficients in 10⁻⁶/K are 19.8 at 700 K, 19.9 at 1000 K, 20.0 at 1300 K and an average of 19.6 from 300 to 1000 K, none of which is counted as a result.", "The full quasi-harmonic approximation, which lets the crystal soften as it swells, gives 22.9 × 10⁻⁶/K, which differs by over 15%, and so isn't counted as a result. In our test on alkali halides it was 30 to 60% above measurement in PBEsol, and 10 to 25% in r²SCAN, while the first-order value was within 10% in both. Here the full approximation takes each frequency as a straight line in the strain. In our test on seven cubic crystals, a fifth to a third of its rise over the first-order value came from that simplification.", "In the coarser set of wavevectors, the Grüneisen parameters of the groups of modes differ by up to 0.21, and their mean frequencies by up to 4%.", "No mode at these wavevectors has a negative Grüneisen parameter.", "In DFT the crystal has no imaginary mode at the wavevectors that were calculated for these numbers, at the volume that it has at rest. But in the learned potentials PET-OMAD, PET-MAD and PET-OMat, which relax the structure in place of DFT, the crystal has modes that are very soft or change very steeply with strain in PET-OMAD and PET-MAD, and has an imaginary mode of 25i cm⁻¹ at rest or under a slight strain in PET-OMat. None of the distortions that DFT tried, frozen in with nothing relaxed, lowers its energy noticeably. If it has a very soft mode after all, so few wavevectors miss what that adds.", "A separate calculation of its harmonic spectrum, by frozen waves, found no imaginary mode at its own wavevectors."]}, "run_times": {"this_property": ["The learned potential PET-OMAD, relaxation, and quasi-harmonic phonons in supercells (28-atom unit cell): 6.0 min on 4 vCPUs (AMD EPYC).", "The learned potential PET-MAD, relaxation, and quasi-harmonic phonons in supercells (28-atom unit cell): 9.4 min on 4 vCPUs (AMD EPYC).", "The learned potential PET-OMat, relaxation, and quasi-harmonic phonons in supercells (28-atom unit cell): 5.8 min on 4 vCPUs (AMD EPYC).", "The learned potential PET-MAD, search for soft phonons and shears in small supercells, with nothing relaxed (28-atom unit cell, 4 irreducible q-points): 67 s on 4 vCPUs (AMD EPYC).", "The learned potential PET-OMat, search for soft phonons and shears in small supercells, with nothing relaxed (28-atom unit cell, 4 irreducible q-points): 36 s on 4 vCPUs (AMD EPYC).", "r²SCAN single point, 117 runs: from 9 s (28 atoms, 108 k-points) to 52 s (56 atoms, 18 k-points) on 16 vCPUs, summing to 54 min.", "r²SCAN single point, 22 runs (28 atoms, 54 k-points): 14 to 27 s each on 4 vCPUs, summing to 8.4 min.", "Together these used 17 vCPU-hours."]}}